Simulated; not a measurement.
{"formula": "Zr3Ru2Ga4", "space_group": "C2/m", "property": "electric field gradients and quadrupole couplings", "method": {"name": "r²SCAN", "program": "dft", "known_error": "In our tests on 74 crystals, 83 quadrupole couplings of various elements lay typically 10% from the measured ones, and within 25% four times in five, though small ones can be far off."}, "notes": ["The gradients are for atoms at rest. Vzz is the tensor's principal value of largest size. A coupling is the size of eQVzz/h, for the isotope's tabulated quadrupole moment Q (Stone, IAEA, INDC(NDS)-0833, 2021). A site's number counts its element's sites in the structure's order."], "caution": "Some of these results are doubtful; see the notes after them.", "structure": {"cell": {"a": 10.262, "b": 4.183, "c": 7.999, "beta": 113.55}, "sites": [["Zr", "2a", 0, 0, 0], ["Zr", "4i", 0.3528, 0, 0.319], ["Ru", "4i", 0.3224, 0, 0.6501], ["Ga", "4i", 0.07, 0, 0.3919], ["Ga", "4i", 0.2872, 0, 0.9374]], "relaxed_in": "r²SCAN", "starting_structure": "a calculated one from the Alexandria database"}, "values": {"sites": {"Zr1": {"Vzz_1e21_V_per_m2": -4.92, "asymmetry": 0.37, "isotope": "91Zr", "quadrupole_coupling_size_MHz": 20.9, "highest_NQR_line_MHz": 6.12}, "Zr2": {"Vzz_1e21_V_per_m2": -3.19, "asymmetry": 0.61, "isotope": "91Zr", "quadrupole_coupling_size_MHz": 13.6, "highest_NQR_line_MHz": 3.83}, "Ru": {"Vzz_1e21_V_per_m2": 6.09, "asymmetry": 0.78, "isotope": "101Ru", "quadrupole_coupling_size_MHz": 67.7, "highest_NQR_line_MHz": 18.6}, "Ga1": {"Vzz_1e21_V_per_m2": -5.93, "asymmetry": 0.06, "Vzz_axis": "along b", "isotope": "69Ga", "quadrupole_coupling_size_MHz": 24.5, "highest_NQR_line_MHz": 12.3}, "Ga2": {"Vzz_1e21_V_per_m2": -4.72, "asymmetry": 0.49, "Vzz_axis": "along c (towards a neighbouring Ru)", "isotope": "69Ga", "quadrupole_coupling_size_MHz": 19.5, "highest_NQR_line_MHz": 10.1}}}, "ground_state": {"method": "r²SCAN", "program": "dft", "energy_above_hull_meV_per_atom": 91, "magnetic_order": "none"}, "notes_on_the_results": {"notes": ["By Löwdin's projections, Ga1's p orbital along the axis of Vzz holds 0.86 electrons, and the two across it 0.78 each on average; Ga2's p orbital along the axis of Vzz holds 0.84 electrons, and the two across it 0.81 each on average. These counts move charge from anions to cations, so they compare only between sites with like neighbours, and to about 0.03 electron. In our tests an imbalance of under 0.2 electron followed the gradient poorly.", "At Zr1, Zr2 and Ru, a coarser mesh of k-points may change the gradient by up to a quarter, or by 0.04 × 10²¹ V/m² where it is small."]}, "run_times": {"this_property": ["r²SCAN single point with electric field gradients, 2 runs (9 atoms): 17 s (1,323 k-points) and 38 s (2,800 k-points) on 16 vCPUs (AMD EPYC).", "r²SCAN single point (9 atoms, 576 k-points): 13 s on 16 vCPUs (AMD EPYC).", "Together these used 18 vCPU-minutes."]}}